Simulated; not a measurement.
{"formula": "Y2GaAl2", "space_group": "C2/m", "property": "magnetic ground state among collinear orders", "method": {"name": "r²SCAN", "program": "dft", "known_error": "On metals with no moment on V to Ni or in an f shell in our tests, it told rightly whether a magnet has a net moment or is an antiferromagnet in 4 of 7, gave moments to 7 of 18 that have no magnetic order, and made weak magnets' moments several times too large. Its competing phases and elements may have used any of our builds. Put on one zero, their energies agreed within 0.13 meV per atom in nine of ten, but about one magnetic run in fifty ended in another state."}, "notes": ["The moments are spins alone, and a site's is that within a sphere whose radius is about 0.4 of its atom's shortest bond.", "A label such as Y1 counts that element's sites, in the structure's order."], "caution": "Some of these results are doubtful; see the notes after them.", "values": {"magnetic_order": "ferromagnetic", "kind_of_order_is_decided_in_this_method": false, "net_moment_μB_per_formula_unit": 0.61, "magnetisation_T": 0.063, "site_moments_μB": {"Y1": 0.07, "Y2": 0.15}, "spin_polarisation_at_fermi_level_percent": -17, "list_of_orders": [{"order": "parallel spins", "energy_meV_per_magnetic_atom": 0}, {"order": "spins opposed in all of the Y2–Y2 pairs at 8.07 Å", "energy_meV_per_magnetic_atom": 1.4}, {"order": "no moments", "energy_meV_per_magnetic_atom": 18.9}]}, "structure": {"cell": {"a": 10.758, "b": 4.388, "c": 10.592, "beta": 116.98}, "sites": [["Y", "4i", 0.005, 0, 0.3266], ["Y", "4i", 0.184, 0, 0.1026], ["Ga", "4i", 0.2819, 0, 0.6634], ["Al", "4i", 0.3564, 0, 0.4383], ["Al", "4i", 0.4772, 0, 0.1134]], "relaxed_in": "r²SCAN", "starting_structure": "a calculated one from the Alexandria database"}, "ground_state": {"method": "r²SCAN", "program": "dft", "energy_above_hull_meV_per_atom": 73}, "notes_on_the_results": {"notes": ["By their coarse meshes of k-points, the list's energies can be several meV off.", "The polarisation is averaged over about 0.1 eV, and is negative since it favours the minority spin.", "The magnetic order is undecided, since the lowest states are too close to rank with confidence. One of them has opposed spins and no net moment, and the values are for another. DFT often gives a metal weak moments that the real one lacks, so this one's may not be real.", "This is the lowest state found from 14 collinear starts. The list's distances and energies, per magnetic atom, are from rougher runs with fewer k-points, on the structure relaxed from parallel spins. Most of the moment lies outside the spheres of the atoms that count as magnetic, so these energies aren't couplings between those atoms' spins. The atoms that count as magnetic here are half of the Y."]}}